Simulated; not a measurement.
{"material": "amorphous SiO₂/largely crystalline HfO₂ with an oxide layer of 75% Ta and 25% Ga", "family": "dipole layers between amorphous silica and largely crystalline hafnia", "design": {"dopant": "Ga", "codopant": "Ta", "share": 75}, "added_cations_1e14_per_cm2": {"Ga": 1.81, "Ta": 5.44}, "method": "Learned potentials made this structure. NEP89 quenched the two films, and PET-MAD relaxed them, and then, with every mass set to 25 u, melted the middle of the stack at 5000 K, held it at 3200 K for 4.5 ps, cooled it to 1400 K in 9 ps and then to 100 K, and relaxed it. r²SCAN at 500 eV (PAW, Γ point, dipole correction) then relaxed it for up to 12 steps, towards 0.12 eV/Å. Atoms tagged 0 stayed where the potentials put them, and those tagged 2 moved as one body. The undoped stacks' and crystalline oxides' values were calculated beforehand in the DFT code, with the same PAW files. A threshold shift is the vacuum step of a blank, which is the same stack with a layer of HfO₂, less this stack's.", "check_against_measurements": "This method missed its check: for six elements, differences between mean shifts were 0.32 V off, where 0.25 was allowed and predicting no change gives 0.44. That supports a large change's direction, and not its size. The other quantities are unchecked. No measured shift was compared for Ga.", "limits": "There is no silicon channel, gate metal or fixed charge, and the layer was put at the interface by hand. The potentials have no explicit long-range electrostatics. PET-MAD's energies favour large dipoles more than r²SCAN's do, so it probably exaggerates differences between layers. The slab's free faces can set its gap. The melt's height is fixed by an assumed volume for each oxide, which the added thickness mostly repeats.", "note": "This is one small glass. Its step scatters from glass to glass by 0.6 to 1.2 V, depending on the layer, so only the mean of many is a prediction. A state's shares are as the DFT code divides it among the atoms, and another division would give other shares.", "zero_of_the_shifts": "The blank only adds HfO₂ to HfO₂, which should shift nothing, yet its vacuum step lies 0.26 ± 0.05 V from that of the stack with no layer, for an unknown cause. So the zero of these shifts is unsure by about that much, and those from the blank were mostly more negative than the measured ones. This layer's mean shift is negative from the blank and positive from the stack with no layer, so the calculation doesn't show which way it moves a threshold.", "threshold_shift_of_all_cells_V": {"mean": -0.124, "standard_error": 0.075, "cells": 127, "mean_from_the_stack_with_no_layer": 0.145}, "r2SCAN": {"vacuum_step_hafnia_less_silica_eV": -1.358, "slab_gap_eV": 3.917, "highest_filled_state_shares": {"O": 0.95, "Si": 0.0, "Hf": 0.05, "Ta": 0.0, "Ga": 0.0}, "lowest_empty_state_shares": {"O": 0.36, "Si": 0.0, "Hf": 0.1, "Ta": 0.52, "Ga": 0.02}, "threshold_shift_V": 0.442, "largest_force_left_eV_per_angstrom": 0.78, "dopants": {"Ga": {"effective_coordination_number": 4.41, "oxygen_bond_angstrom": 1.877, "share_of_its_oxygens_on_Si": 0.0, "share_of_its_oxygens_on_Hf": 0.89}, "Ta": {"effective_coordination_number": 4.81, "oxygen_bond_angstrom": 1.933, "share_of_its_oxygens_on_Si": 0.24, "share_of_its_oxygens_on_Hf": 0.69}}, "Si_O_Si_bridges": 42, "oxygens_on_one_Si": 12, "O_O_bonds": 0}, "structure_from_the_learned_potentials": {"cell_angstrom": [10.5, 10.5, 30.0], "elements": "O O O O O O O O O O Si O O Si O Si O Si Si Si O O Si O Si Si O O O O O O O O O Si Si Si Si O O O O Si Si Si Si O O O O O O Si O Si Si Si O Si Si O O O Si O O O O O O O O O Hf O O Hf O O O O Hf Hf O Hf Hf O O O O O O O Hf Hf Hf O O O Hf O O O O Hf O O O O O Hf Hf O O O O Hf O O O Hf Hf O O Hf Hf O O O Hf O Hf O O Hf Hf O Hf O Hf O O O O O O Ta Ga O O O O Ta O O Ta Ga O O O O O Ta O Ta Ta O O O", "tags": "11111101011001100110110011000111111010000000110010101101010001010100000021221212222211112112111112211221111222121222221121212211222221111121221111111111111111111111111111", "positions_angstrom": [[1.047, 6.532, 13.132], [4.376, 0.672, 16.082], [9.215, 9.937, 10.857], [1.228, 0.515, 10.262], [9.871, 5.272, 11.397], [8.467, 2.85, 13.241], [4.453, 9.65, 6.976], [1.771, 4.601, 16.261], [8.537, 1.467, 6.527], [8.606, 7.318, 10.652], [4.104, 5.868, 11.834], [7.376, 3.233, 5.214], [0.946, 4.693, 7.216], [3.57, 2.866, 12.563], [5.605, 10.413, 10.688], [6.876, 3.673, 9.138], [5.668, 2.308, 6.739], [4.696, 0.017, 12.051], [1.251, 2.138, 10.51], [7.638, 4.477, 6.255], [7.572, 4.735, 10.165], [6.949, 2.123, 9.67], [7.037, 1.801, 6.0], [3.736, 7.984, 9.035], [10.045, 2.625, 12.861], [10.354, 10.283, 9.742], [4.227, 7.091, 6.628], [0.634, 2.072, 6.808], [2.06, 8.692, 7.11], [3.461, 6.947, 12.845], [4.232, 4.359, 12.444], [3.426, 5.758, 10.308], [5.568, 10.11, 13.372], [10.332, 2.368, 11.297], [0.559, 8.384, 11.49], [10.15, 5.696, 7.24], [8.659, 7.481, 14.332], [1.544, 3.213, 7.546], [5.978, 0.838, 9.387], [6.539, 0.26, 5.623], [0.088, 8.867, 8.942], [5.784, 6.479, 8.605], [7.687, 3.846, 7.753], [4.573, 2.698, 7.865], [6.343, 7.329, 16.191], [4.609, 6.761, 9.696], [0.469, 8.68, 7.36], [9.09, 5.178, 6.115], [5.384, 6.723, 11.163], [5.279, 3.87, 8.78], [7.09, 7.348, 14.762], [10.352, 9.984, 6.584], [2.35, 2.702, 11.533], [9.397, 8.456, 11.501], [9.738, 0.863, 8.714], [10.383, 5.468, 12.94], [5.798, 6.813, 6.998], [8.864, 5.758, 10.219], [4.536, 1.378, 8.821], [9.944, 0.983, 7.114], [3.575, 8.362, 7.446], [5.54, 8.835, 16.24], [6.461, 5.6, 6.169], [1.287, 9.143, 14.169], [6.073, 9.755, 6.839], [3.319, 9.61, 12.109], [9.519, 5.755, 8.733], [6.605, 8.215, 6.687], [3.15, 3.108, 7.205], [6.627, 10.364, 8.255], [1.504, 2.949, 9.133], [10.481, 7.232, 6.843], [4.716, 1.353, 22.968], [5.304, 6.157, 16.473], [1.214, 8.074, 24.358], [1.211, 9.328, 22.775], [6.418, 5.253, 21.114], [6.462, 5.49, 23.257], [8.188, 0.106, 14.894], [1.216, 6.603, 22.97], [6.462, 4.115, 24.728], [8.21, 9.33, 22.775], [9.963, 5.491, 23.258], [4.715, 2.823, 24.359], [8.928, 2.412, 20.267], [1.288, 9.603, 20.541], [9.431, 8.082, 17.945], [8.623, 9.876, 18.867], [8.213, 6.606, 22.968], [9.915, 10.085, 21.202], [4.927, 10.203, 19.023], [1.216, 4.077, 22.778], [9.165, 6.001, 13.91], [8.428, 7.453, 19.715], [3.589, 5.358, 17.27], [1.4, 6.304, 20.38], [6.599, 6.533, 19.326], [2.965, 1.675, 24.785], [2.963, 4.116, 24.736], [10.113, 5.338, 21.012], [8.071, 9.174, 20.714], [9.958, 1.676, 24.785], [2.965, 6.926, 24.786], [6.535, 0.056, 21.056], [10.344, 3.314, 18.298], [1.588, 2.87, 19.387], [3.023, 7.386, 16.923], [6.463, 9.366, 24.733], [8.214, 1.358, 22.959], [4.713, 6.605, 22.966], [3.08, 5.432, 21.199], [9.961, 0.24, 23.258], [4.503, 9.024, 20.688], [6.462, 6.924, 24.785], [9.963, 6.926, 24.784], [4.719, 9.329, 22.773], [4.71, 4.078, 22.777], [2.963, 0.24, 23.258], [0.716, 0.935, 19.33], [2.672, 7.987, 20.729], [1.212, 1.353, 22.975], [9.014, 1.361, 18.555], [4.715, 8.074, 24.357], [1.86, 4.999, 18.89], [2.964, 9.367, 24.727], [8.213, 2.824, 24.354], [6.164, 0.095, 15.119], [5.834, 2.741, 20.376], [8.213, 4.082, 22.772], [6.468, 1.673, 24.782], [8.212, 8.075, 24.359], [9.962, 4.118, 24.729], [6.466, 0.238, 23.257], [3.189, 2.899, 20.503], [6.281, 7.988, 20.822], [10.315, 10.18, 15.229], [8.382, 4.222, 20.609], [7.129, 1.521, 18.191], [1.213, 2.826, 24.362], [3.011, 0.0, 21.152], [2.964, 5.488, 23.262], [9.958, 9.368, 24.73], [7.762, 4.967, 18.937], [4.729, 5.078, 19.009], [9.518, 1.362, 16.55], [6.617, 2.074, 15.227], [2.481, 2.155, 17.836], [3.992, 8.808, 17.596], [1.419, 0.385, 17.648], [10.28, 1.41, 13.945], [0.472, 7.953, 19.488], [4.729, 7.707, 18.881], [1.617, 0.858, 15.873], [4.614, 4.125, 20.686], [0.144, 9.583, 17.162], [10.089, 6.252, 17.419], [3.21, 2.114, 15.92], [6.011, 1.116, 19.552], [9.192, 3.849, 15.785], [4.553, 1.646, 12.202], [0.341, 3.966, 13.36], [2.522, 9.648, 18.425], [3.098, 2.599, 14.101], [1.989, 8.23, 12.736], [8.873, 8.462, 13.039], [8.454, 2.18, 15.052], [0.032, 4.562, 16.9], [4.166, 3.613, 16.501], [7.366, 7.429, 17.458], [9.396, 8.243, 15.566]]}, "structure_after_r2SCAN": {"cell_angstrom": [10.5, 10.5, 30.0], "elements": "O O O O O O O O O O Si O O Si O Si O Si Si Si O O Si O Si Si O O O O O O O O O Si Si Si Si O O O O Si Si Si Si O O O O O O Si O Si Si Si O Si Si O O O Si O O O O O O O O O Hf O O Hf O O O O Hf Hf O Hf Hf O O O O O O O Hf Hf Hf O O O Hf O O O O Hf O O O O O Hf Hf O O O O Hf O O O Hf Hf O O Hf Hf O O O Hf O Hf O O Hf Hf O Hf O Hf O O O O O O Ta Ga O O O O Ta O O Ta Ga O O O O O Ta O Ta Ta O O O", "tags": "11111101011001100110110011000111111010000000110010101101010001010100000021221212222211112112111112211221111222121222221121212211222221111121221111111111111111111111111111", "positions_angstrom": [[1.214, 6.36, 12.961], [4.316, 0.67, 15.831], [9.318, 9.905, 10.894], [1.318, 0.447, 10.16], [9.983, 5.108, 11.285], [8.502, 2.715, 13.075], [4.453, 9.65, 6.976], [1.243, 3.318, 16.177], [8.537, 1.467, 6.527], [8.72, 7.25, 10.748], [4.178, 5.818, 11.847], [7.376, 3.233, 5.214], [0.946, 4.693, 7.216], [3.658, 2.79, 12.499], [5.669, 10.415, 10.712], [6.876, 3.673, 9.138], [5.668, 2.308, 6.739], [4.876, -0.044, 12.164], [1.352, 2.054, 10.449], [7.638, 4.477, 6.255], [7.581, 4.73, 10.17], [6.952, 2.123, 9.66], [7.037, 1.801, 6.0], [3.736, 7.984, 9.035], [10.095, 2.489, 12.773], [10.385, 10.283, 9.725], [4.227, 7.091, 6.628], [0.634, 2.072, 6.808], [2.06, 8.692, 7.11], [3.616, 6.866, 12.939], [4.315, 4.286, 12.398], [3.425, 5.785, 10.352], [5.782, 10.032, 13.46], [10.436, 2.251, 11.228], [0.696, 8.341, 11.477], [10.15, 5.696, 7.24], [8.836, 7.323, 14.253], [1.544, 3.213, 7.546], [5.978, 0.838, 9.387], [6.539, 0.26, 5.623], [0.088, 8.867, 8.942], [5.784, 6.479, 8.605], [7.687, 3.846, 7.753], [4.573, 2.698, 7.865], [6.583, 7.082, 16.104], [4.616, 6.764, 9.704], [0.469, 8.68, 7.36], [9.09, 5.178, 6.115], [5.431, 6.681, 11.145], [5.279, 3.87, 8.78], [7.263, 7.113, 14.657], [10.352, 9.984, 6.584], [2.539, 2.568, 11.377], [9.548, 8.418, 11.515], [9.738, 0.863, 8.714], [10.526, 5.317, 12.81], [5.798, 6.813, 6.998], [8.911, 5.704, 10.227], [4.536, 1.378, 8.821], [9.944, 0.983, 7.114], [3.575, 8.362, 7.446], [5.616, 8.46, 16.142], [6.461, 5.6, 6.169], [1.358, 8.97, 14.14], [6.073, 9.755, 6.839], [3.485, 9.545, 12.192], [9.519, 5.755, 8.733], [6.605, 8.215, 6.687], [3.15, 3.108, 7.205], [6.627, 10.364, 8.255], [1.504, 2.949, 9.133], [10.481, 7.232, 6.843], [5.016, 0.584, 22.679], [5.767, 5.822, 16.724], [1.514, 7.305, 24.069], [1.511, 8.559, 22.486], [6.822, 4.361, 20.765], [6.763, 4.72, 22.969], [8.26, 0.004, 15.0], [1.516, 5.833, 22.681], [6.762, 3.346, 24.439], [8.51, 8.561, 22.486], [10.264, 4.722, 22.969], [5.016, 2.053, 24.071], [8.564, 1.56, 19.798], [1.51, 9.006, 20.286], [9.714, 7.563, 17.733], [8.673, 9.146, 18.743], [8.513, 5.836, 22.679], [10.159, 9.358, 20.93], [5.035, 9.374, 18.714], [1.517, 3.308, 22.489], [9.309, 5.881, 13.74], [8.741, 6.651, 19.43], [3.804, 5.123, 17.398], [1.673, 5.716, 20.234], [6.853, 5.765, 18.785], [3.266, 0.906, 24.496], [3.263, 3.347, 24.447], [10.438, 4.659, 20.801], [8.26, 8.297, 20.469], [10.259, 0.907, 24.496], [3.266, 6.157, 24.497], [6.688, -0.78, 20.742], [10.362, 3.011, 18.731], [1.801, 2.38, 19.325], [3.151, 6.829, 16.44], [6.763, 8.597, 24.444], [8.514, 0.589, 22.67], [5.014, 5.836, 22.677], [3.374, 4.77, 20.922], [10.261, -0.529, 22.97], [4.713, 8.245, 20.444], [6.762, 6.154, 24.496], [10.264, 6.157, 24.495], [5.02, 8.56, 22.484], [5.011, 3.308, 22.488], [3.263, -0.529, 22.969], [0.921, 0.49, 19.265], [2.849, 7.351, 20.586], [1.513, 0.584, 22.686], [9.087, 0.548, 18.189], [5.015, 7.305, 24.069], [2.208, 4.54, 18.65], [3.264, 8.598, 24.438], [8.514, 2.055, 24.065], [6.157, 0.023, 15.324], [5.785, 1.86, 19.823], [8.514, 3.313, 22.483], [6.768, 0.904, 24.494], [8.513, 7.305, 24.07], [10.262, 3.348, 24.44], [6.766, -0.532, 22.968], [3.335, 2.289, 20.473], [6.453, 7.153, 20.308], [10.37, 10.092, 15.093], [8.747, 3.485, 20.15], [7.15, 0.425, 17.547], [1.514, 2.057, 24.073], [3.312, -0.701, 20.869], [3.265, 4.719, 22.974], [10.259, 8.598, 24.441], [8.103, 4.275, 18.456], [5.112, 4.428, 18.834], [9.666, 1.517, 16.448], [6.591, 1.994, 15.091], [2.728, 1.653, 17.798], [4.023, 8.222, 17.37], [1.614, 0.071, 17.525], [10.312, 1.24, 13.805], [0.746, 7.374, 19.224], [4.459, 6.925, 18.639], [1.593, 0.586, 15.746], [4.918, 3.357, 20.435], [-0.025, 9.619, 17.158], [10.325, 5.7, 17.146], [2.991, 2.056, 15.745], [6.249, 0.237, 19.169], [8.738, 3.765, 15.7], [4.697, 1.582, 12.34], [0.399, 3.81, 13.294], [2.507, 9.076, 18.077], [2.931, 2.551, 13.938], [2.129, 8.124, 12.718], [9.073, 8.441, 13.079], [8.402, 2.061, 14.875], [-0.326, 3.86, 16.955], [3.974, 3.576, 16.266], [7.669, 7.154, 17.298], [9.597, 7.991, 15.523]]}, "run_times": ["melt and quench of 2 cells with the learned potential PET-MAD, 64 runs (170 atoms): 2,412 to 5,219 s each on 4 vCPUs (AMD EPYC, Intel Xeon).", "r²SCAN relaxation, 128 runs (170 atoms): 120 to 754 s each on 16 vCPUs (AMD EPYC, Intel Xeon).", "HSE06 single point, 4 runs (170 atoms): 473 to 785 s each on 16 vCPUs (AMD EPYC, Intel Xeon)."]}